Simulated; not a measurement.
{"formula": "Mg3H5F", "space_group": "P2/m", "property": "band gap", "method": {"name": "HSE06, without phonons or spin–orbit coupling, but for the values that name the coupling", "program": "dft"}, "notes": ["HSE06's band edges were sought on its k-mesh, at points where the ground state's bands lie at or near their edges, and where its own levels pointed to a narrower gap. So a place that symmetry doesn't fix is usually taken from those bands, and is only rough.", "Coordinates of k are in the reciprocal axes of the conventional cell."], "structure": {"cell": {"a": 4.519, "b": 3.006, "c": 13.54, "beta": 90.68}, "sites": [["Mg", "1a", 0, 0, 0], ["Mg", "1h", 0.5, 0.5, 0.5], ["Mg", "2m", 0.0069, 0, 0.6653], ["Mg", "2n", 0.494, 0.5, 0.8355], ["H", "2m", 0.2977, 0, 0.4371], ["H", "2m", 0.3024, 0, 0.7694], ["H", "2m", 0.3134, 0, 0.0982], ["H", "2n", 0.1879, 0.5, 0.9338], ["H", "2n", 0.2035, 0.5, 0.6018], ["F", "2n", 0.1983, 0.5, 0.2677]], "relaxed_in": "r²SCAN", "starting_structure": "a calculated one from the Alexandria database"}, "values": {"band_gap_eV": 5.15, "gap_type": "indirect", "valence_top_at": "near k = (0, 0.1, 0.5)", "conduction_bottom_at": "zone-boundary point k = (0.5, 0.5, 0)", "least_direct_gap_eV": 5.91, "least_direct_gap_at": "near k = (0.36, 0.5, 0)", "band_gap_with_spin_orbit_eV": 5.15}, "ground_state": {"method": "r²SCAN", "program": "dft", "energy_above_hull_meV_per_atom": 11, "band_gap_eV": 4.65, "magnetic_order": "none"}, "notes_on_the_results": {"notes": ["Spin–orbit coupling doesn't change the gap in r²SCAN on this structure, and so is taken not to change HSE06's."], "on_the_method": {"known_error": "In our tests on ten ionic halides to which it gave 4 to 6 eV, HSE06 was 1.1 to 2.6 eV narrower than the measured band gap."}}, "run_times": {"this_property": ["HSE06 single point with band energies (18 atoms, 24 k-points, bands at 6 k-points): 11 s on 16 vCPUs (Intel Xeon).", "r²SCAN+SOC single point with band energies (18 atoms, 48 k-points, with a search for the band edges over many further k-points): 5 s on 16 vCPUs (AMD EPYC).", "Together these used 4.3 vCPU-minutes.", "Of these, the runs added for a study of the band edges with spin–orbit coupling (methods run: r²SCAN+SOC) used 80 vCPU-seconds.", "A calculation may also rest on runs that weren't added for it."]}}